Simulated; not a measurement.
{"material": "amorphous Si₃₇In₁₂Te₅₁", "family": "infrared chalcogenide glasses", "design": {"base": "Te", "second": "Si", "second_percent": 37, "third": "In", "third_percent": 12, "fourth": null, "fourth_percent": 0}, "nominal_atomic_percent": {"In": 12.0, "Si": 37.0, "Te": 51.0}, "method": "One cell of this glass, which learned potentials quenched from the melt and DFT then relaxed. One cell's values scatter about the glass's. The melts were cooled under a load, which was chosen to bring six trial glasses near their measured densities. So fast a quench leaves more disorder than a real glass has, and the composition may really crystallise or unmix. VASP then calculated the cells in r²SCAN+rVV10 at one k-point, without spin. A cell counts as relaxed if no force is over 0.15 eV/Å. A learned potential proposes how the ions follow a strain or a field, and directions in which it slides are pinned. That can leave one cell's modulus a fifth too high. The moduli are Voigt's averages, an upper bound. Neighbours are counted within 0.4 Å of the sum of their covalent radii but not across four-membered rings, and their means are over the atoms. The mean bond length averages each kind of bond's median. The formation energy is from the elements' crystals and molecules, whose runs had their own cutoff and k-meshes, with no correction. The electrons' responses are plain r²SCAN's. The spectrum is of independent electrons on a finer mesh, with the empty bands raised by HSE06's shift. Tauc's line is fitted where α is 100,000 to 400,000 per cm. The index is at 1550 nm, from that spectrum alone. The index leaves out the defects' absorption, below the Tauc gap or under 0.25 eV in r²SCAN. A nearly gapless cell's index can be a fifth from the others'.", "check_against_measurements": {"summary": "Against measurements on chalcogenide films and glasses, this method's mean error, and its root-mean-square error in a change, were: density 3% low and 4% (32 cases, and 1 with no value); Young's modulus 14% low and 20% (32 cases); index 7% high and 11% (18 cases); dielectric constant κ 4% high and 24% (8 cases, and 2 with no value); Tauc gap 22% low and 29% (27 cases). Over amorphous materials of all sorts, they were 1% high and 2% for 50 bond lengths, and 1% high and 13% for 53 coordination numbers. Between like materials the Tauc gap did no better than predicting no change. There were too few cases to judge dielectric constant κ. No formation energy or thermal conductivity was compared.", "properties": {"density": {"bar": "met", "least_change_taken_as_resolved": "10%"}, "Young's modulus": {"bar": "missed, with an error in a change of 20%, against a bar of 13% and 44% for predicting no change", "least_change_taken_as_resolved": "22%"}, "refractive index": {"bar": "missed, with an error in a change of 11%, against a bar of 3.5% and 22% for predicting no change", "least_change_taken_as_resolved": "13%"}, "mean bond length": {"bar": "missed, with an error in a change of 2.7% among films, against a bar of 2% and 22% for predicting no change", "least_change_taken_as_resolved": "4%"}, "mean coordination number": {"bar": "missed, with an error in a change of 13% (15% among films), against a bar of 10% and 69% for predicting no change", "least_change_taken_as_resolved": "17%"}}, "failed": {"Tauc gap, between like materials": "an error in a change of 29%, against a bar of 9% and 24% for predicting no change"}}, "atoms_in_the_cell": {"In": 12, "Si": 37, "Te": 51}, "density_g_per_cm3": 4.553, "youngs_modulus_gpa": 28.915, "mean_coordination": 3.02, "mean_bond_length_angstrom": 2.581, "formation_energy_ev_per_atom": -0.045, "static_dielectric_constant": 13.204, "refractive_index": 3.291, "tauc_gap_ev": 1.046, "bulk_modulus_gpa": 21.905, "shear_modulus_gpa": 11.295, "electronic_dielectric_constant": 9.825, "hse06_gap_between_levels_at_gamma_ev": 0.793, "failures": [], "structure_from_the_learned_potential": {"cubic_cell_side_angstrom": 14.666, "positions_angstrom": {"In": [[0.16, 7.709, 7.203], [6.999, 8.894, 3.313], [8.658, 4.849, 2.849], [3.129, 12.03, 10.75], [4.63, 2.904, 4.674], [3.798, 8.426, 9.617], [6.645, 5.127, 8.983], [4.629, 8.38, 5.894], [6.742, 11.323, 7.865], [1.748, 14.278, 7.483], [2.315, 4.193, 8.498], [7.753, 0.413, 3.626]], "Si": [[0.092, 10.214, 2.456], [3.547, 13.803, 2.79], [8.639, 1.229, 9.877], [13.238, 12.647, 10.927], [7.014, 3.831, 13.264], [3.532, 11.49, 3.179], [5.841, 5.839, 12.744], [10.536, 4.431, 14.48], [4.785, 5.025, 10.856], [11.446, 7.809, 1.107], [7.814, 0.31, 11.837], [10.571, 9.075, 4.615], [10.139, 14.294, 8.953], [11.784, 8.78, 10.079], [13.002, 1.134, 6.254], [4.279, 4.185, 0.659], [10.773, 13.111, 5.028], [10.731, 9.619, 2.367], [9.166, 6.016, 9.381], [1.215, 10.602, 0.429], [6.072, 1.771, 12.49], [9.223, 4.205, 12.556], [11.503, 7.389, 11.946], [10.056, 2.844, 10.831], [11.545, 1.379, 11.871], [9.343, 6.393, 11.676], [5.242, 14.501, 13.673], [14.231, 8.096, 3.396], [11.471, 10.999, 10.888], [1.13, 12.872, 14.421], [14.333, 4.706, 5.181], [4.245, 2.812, 11.431], [12.197, 14.625, 10.094], [12.208, 8.746, 13.73], [12.893, 6.485, 2.379], [12.799, 4.475, 13.842], [9.814, 14.483, 6.622]], "Te": [[1.389, 11.112, 4.432], [10.849, 4.238, 8.893], [8.492, 10.353, 1.492], [0.555, 12.195, 9.505], [14.317, 4.962, 7.702], [5.014, 6.971, 3.539], [2.883, 2.974, 13.62], [10.168, 13.94, 2.739], [12.004, 5.382, 4.518], [9.306, 6.626, 0.515], [9.825, 0.255, 13.385], [1.315, 14.456, 1.743], [14.435, 5.041, 1.044], [3.943, 0.148, 5.044], [10.066, 8.172, 8.309], [13.25, 13.362, 5.59], [9.594, 11.001, 5.851], [7.367, 14.137, 6.291], [4.331, 4.845, 6.737], [3.688, 10.265, 0.972], [2.78, 14.0, 12.806], [6.764, 2.274, 8.6], [0.11, 2.247, 4.746], [6.225, 8.12, 8.22], [14.236, 8.663, 9.75], [10.613, 10.665, 13.255], [0.127, 9.002, 13.416], [2.498, 6.099, 10.616], [2.891, 3.549, 2.619], [10.693, 2.059, 5.843], [5.771, 14.008, 1.525], [13.3, 5.633, 11.688], [5.522, 11.025, 4.714], [9.366, 12.042, 9.859], [6.688, 3.361, 1.056], [7.296, 7.838, 12.137], [10.444, 2.898, 1.755], [12.515, 11.429, 2.169], [1.341, 6.541, 4.372], [6.621, 12.815, 12.376], [2.431, 9.411, 7.361], [13.024, 9.146, 5.425], [8.832, 7.251, 4.87], [13.481, 13.151, 13.443], [2.437, 1.831, 9.951], [13.442, 2.059, 13.42], [3.808, 9.716, 12.042], [13.691, 1.495, 8.707], [4.433, 13.099, 8.622], [7.443, 3.049, 4.775], [4.471, 6.621, 0.034]]}}, "structure_relaxed_by_dft": {"cubic_cell_side_angstrom": 14.82, "positions_angstrom": {"In": [[0.01, 7.949, 7.475], [7.156, 9.053, 3.615], [8.892, 4.669, 3.399], [2.955, 12.228, 10.587], [4.601, 2.739, 4.388], [3.859, 8.489, 9.455], [7.072, 5.418, 9.19], [4.549, 7.222, 6.024], [6.421, 11.161, 9.606], [1.69, 14.499, 7.415], [2.197, 4.311, 8.5], [7.039, 14.138, 4.412]], "Si": [[0.077, 10.399, 2.488], [3.539, 13.876, 2.488], [8.893, 1.456, 9.944], [13.371, 12.928, 11.071], [7.112, 3.887, 13.335], [3.59, 11.594, 3.056], [5.957, 5.903, 12.792], [10.579, 4.419, 14.806], [4.988, 5.146, 10.814], [11.478, 7.944, 1.218], [7.953, 0.463, 11.802], [10.712, 9.342, 4.823], [10.413, 14.594, 9.152], [12.041, 8.999, 10.442], [13.028, 1.315, 6.292], [4.469, 4.183, 0.526], [10.762, 13.374, 5.217], [10.848, 9.744, 2.535], [9.531, 6.239, 9.683], [1.204, 10.714, 0.443], [6.162, 1.852, 12.44], [9.369, 4.326, 12.778], [11.677, 7.567, 12.276], [10.266, 3.026, 11.036], [11.732, 1.521, 12.035], [9.564, 6.545, 11.985], [5.166, 14.73, 13.524], [14.444, 8.233, 3.408], [11.668, 11.252, 11.124], [1.185, 12.97, 14.471], [14.454, 4.885, 5.053], [4.387, 2.943, 11.368], [12.437, 0.144, 10.266], [12.303, 8.934, 14.06], [13.04, 6.683, 2.362], [12.818, 4.555, 14.102], [9.915, 14.734, 6.877]], "Te": [[1.438, 11.392, 4.392], [11.121, 4.388, 9.104], [8.597, 10.321, 1.573], [0.375, 12.41, 9.444], [14.403, 5.152, 7.599], [5.328, 6.955, 3.397], [3.049, 3.034, 13.58], [9.633, 13.95, 3.082], [12.073, 5.51, 4.405], [9.408, 6.611, 0.769], [9.96, 0.218, 13.355], [1.274, 14.58, 1.599], [14.515, 5.12, 1.088], [3.857, 14.798, 4.823], [10.392, 8.39, 8.612], [13.278, 13.756, 5.423], [9.877, 11.21, 6.205], [7.522, 14.049, 7.226], [4.364, 4.447, 6.746], [3.62, 10.124, 0.985], [2.701, 14.186, 12.738], [7.193, 2.605, 8.484], [0.034, 2.377, 4.777], [6.319, 8.115, 8.074], [14.519, 8.704, 10.084], [10.759, 10.876, 13.481], [0.083, 8.996, 13.761], [2.658, 6.172, 10.614], [2.896, 3.569, 2.385], [10.686, 2.185, 5.957], [5.605, 14.498, 1.19], [13.444, 5.782, 12.001], [5.606, 11.322, 4.599], [9.69, 12.241, 9.873], [6.879, 3.406, 0.986], [7.453, 7.928, 12.338], [10.361, 2.643, 1.672], [12.621, 11.579, 2.243], [1.407, 6.528, 4.072], [6.711, 13.106, 12.281], [2.56, 9.075, 7.017], [13.262, 9.306, 5.467], [8.969, 7.622, 5.285], [13.677, 13.329, 13.595], [2.591, 1.9, 9.897], [13.575, 2.178, 13.629], [3.943, 9.951, 11.816], [13.906, 1.566, 8.728], [4.167, 12.748, 8.19], [7.284, 2.228, 4.351], [4.498, 6.645, 14.699]]}}, "run_times": ["melt and quench on a learned NEP in LAMMPS, and an anneal on PET-MAD-S 1.6, 6 runs (100 atoms): 876 to 1,242 s each on 4 vCPUs (AMD EPYC, Intel Xeon).", "r²SCAN+rVV10 relaxation in VASP, 6 runs (100 atoms): 596 to 2,124 s each on 16 vCPUs (AMD EPYC, Intel Xeon).", "r²SCAN response to a field in VASP, 4 runs (100 atoms): 1,727 to 4,227 s each on 16 vCPUs (AMD EPYC, Intel Xeon).", "r²SCAN+rVV10 force constants in VASP, 4 runs (100 atoms): 469 to 730 s each on 16 vCPUs (AMD EPYC, Intel Xeon).", "r²SCAN+rVV10 elastic constants in VASP, 6 runs (100 atoms): 779 to 1,637 s each on 16 vCPUs (AMD EPYC, Intel Xeon).", "HSE06 levels in VASP, 4 runs (100 atoms): 130 to 316 s each on 16 vCPUs (AMD EPYC, Intel Xeon).", "r²SCAN optical spectrum in VASP, 4 runs (100 atoms): 550 to 737 s each on 16 vCPUs (AMD EPYC, Intel Xeon)."]}